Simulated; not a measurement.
{"material": "amorphous SiO₂/largely crystalline HfO₂ with an oxide layer of 75% Mg and 25% Ge", "family": "dipole layers between amorphous silica and largely crystalline hafnia", "design": {"dopant": "Ge", "codopant": "Mg", "share": 75}, "added_cations_1e14_per_cm2": {"Ge": 1.81, "Mg": 5.44}, "method": "Learned potentials made this structure. NEP89 quenched the two films, and PET-MAD relaxed them, and then, with every mass set to 25 u, melted the middle of the stack at 5000 K, held it at 3200 K for 4.5 ps, cooled it to 1400 K in 9 ps and then to 100 K, and relaxed it. r²SCAN at 500 eV (PAW, Γ point, dipole correction) then relaxed it for up to 12 steps, towards 0.12 eV/Å. Atoms tagged 0 stayed where the potentials put them, and those tagged 2 moved as one body. The undoped stacks' and crystalline oxides' values were calculated beforehand in the DFT code, with the same PAW files. A threshold shift is the vacuum step of a blank, which is the same stack with a layer of HfO₂, less this stack's.", "check_against_measurements": "This method missed its check: for six elements, differences between mean shifts were 0.32 V off, where 0.25 was allowed and predicting no change gives 0.44. That supports a large change's direction, and not its size. The other quantities are unchecked. No measured shift was compared for Ge.", "limits": "There is no silicon channel, gate metal or fixed charge, and the layer was put at the interface by hand. The potentials have no explicit long-range electrostatics. PET-MAD's energies favour large dipoles more than r²SCAN's do, so it probably exaggerates differences between layers. The slab's free faces can set its gap. The melt's height is fixed by an assumed volume for each oxide, which the added thickness mostly repeats.", "note": "This is one small glass. Its step scatters from glass to glass by 0.6 to 1.2 V, depending on the layer, so only the mean of many is a prediction. A state's shares are as the DFT code divides it among the atoms, and another division would give other shares.", "zero_of_the_shifts": "The blank only adds HfO₂ to HfO₂, which should shift nothing, yet its vacuum step lies 0.26 ± 0.05 V from that of the stack with no layer, for an unknown cause. So the zero of these shifts is unsure by about that much, and those from the blank were mostly more negative than the measured ones.", "threshold_shift_of_all_cells_V": {"mean": -0.305, "standard_error": 0.086, "cells": 127, "mean_from_the_stack_with_no_layer": -0.042}, "r2SCAN": {"vacuum_step_hafnia_less_silica_eV": -1.119, "slab_gap_eV": 4.34, "highest_filled_state_shares": {"O": 0.94, "Si": 0.03, "Hf": 0.02, "Mg": 0.0, "Ge": 0.01}, "lowest_empty_state_shares": {"O": 0.45, "Si": 0.01, "Hf": 0.46, "Mg": 0.02, "Ge": 0.06}, "threshold_shift_V": -0.722, "largest_force_left_eV_per_angstrom": 0.062, "dopants": {"Ge": {"effective_coordination_number": 4.47, "oxygen_bond_angstrom": 1.796, "share_of_its_oxygens_on_Si": 0.0, "share_of_its_oxygens_on_Hf": 0.89}, "Mg": {"effective_coordination_number": 3.74, "oxygen_bond_angstrom": 1.983, "share_of_its_oxygens_on_Si": 0.71, "share_of_its_oxygens_on_Hf": 0.29}}, "Si_O_Si_bridges": 41, "oxygens_on_one_Si": 14, "O_O_bonds": 0}, "structure_from_the_learned_potentials": {"cell_angstrom": [10.5, 10.5, 28.0], "elements": "O Si O Si O O Si Si O Si O Si O O O O Si O O O O Si Si O O O Si O O O O O Si O O O O Si O O O O Si O O Si Si Si O O O Si O O Si O O O O O O Si Si O O O O O Si Si Si Si O Hf O O Hf O O O Hf Hf O O O Hf O Hf O Hf O O Hf O O O O Hf O O O O O Hf Hf O O Hf Hf O O Hf Hf O Hf O O Hf O O O O O O O O Hf O Hf O Hf O O O O O O Hf O O O Hf Hf Hf O Mg O O O Mg O Mg O O Ge O O Mg Mg O Ge Mg", "tags": "001110000111110001010111100110010101011101101011111100110110000000000011112222222112121111212222121111112121222222222121111222211122121211112111111111111111111111", "positions_angstrom": [[10.264, 2.8, 5.279], [2.263, 7.018, 6.824], [5.346, 4.192, 13.075], [7.714, 0.87, 12.805], [4.109, 8.637, 9.74], [3.798, 2.827, 8.069], [10.419, 5.594, 7.319], [8.931, 3.667, 5.788], [3.517, 6.931, 5.821], [6.957, 4.041, 12.887], [6.148, 2.309, 9.442], [4.468, 2.361, 9.508], [7.323, 5.708, 12.439], [5.856, 10.124, 10.806], [2.628, 7.058, 8.404], [5.298, 7.05, 7.645], [6.586, 6.3, 8.237], [9.269, 1.073, 13.361], [7.691, 7.498, 8.302], [8.92, 6.473, 10.377], [1.378, 5.684, 6.641], [6.26, 6.882, 15.981], [6.242, 9.098, 11.975], [8.928, 2.49, 9.638], [4.904, 8.553, 12.666], [4.754, 1.205, 6.127], [3.985, 2.627, 6.464], [7.827, 1.01, 11.211], [0.776, 2.444, 12.635], [5.816, 10.239, 8.098], [1.142, 0.468, 5.91], [1.53, 8.478, 10.424], [9.658, 3.0, 8.35], [2.191, 7.399, 13.912], [2.437, 2.69, 5.916], [6.67, 1.963, 13.41], [10.167, 6.987, 8.096], [7.407, 6.394, 10.986], [4.022, 3.171, 10.793], [7.15, 9.871, 13.086], [7.506, 3.908, 5.002], [2.953, 6.448, 11.037], [4.916, 10.028, 9.515], [3.308, 9.922, 7.22], [7.41, 3.543, 11.404], [5.055, 7.336, 6.057], [0.52, 9.638, 9.853], [9.085, 7.536, 9.134], [6.422, 5.808, 9.804], [7.571, 7.11, 15.172], [9.531, 8.984, 9.664], [1.702, 3.205, 13.776], [1.452, 8.335, 6.316], [1.031, 9.946, 8.316], [2.847, 7.623, 9.909], [3.944, 0.81, 9.63], [5.306, 8.948, 5.834], [2.23, 4.56, 13.047], [7.058, 7.931, 11.269], [5.923, 6.235, 5.192], [10.247, 4.506, 8.502], [1.723, 9.815, 6.894], [6.281, 4.722, 5.763], [6.855, 5.044, 7.252], [4.933, 3.802, 5.835], [8.547, 2.899, 7.171], [9.44, 5.187, 6.098], [0.447, 2.175, 7.764], [0.943, 2.064, 6.195], [4.836, 10.209, 6.792], [0.354, 0.86, 12.589], [7.489, 2.331, 10.355], [0.435, 2.631, 18.505], [0.534, 9.206, 17.611], [0.621, 6.403, 22.935], [0.616, 8.845, 22.996], [9.371, 2.457, 22.574], [2.367, 6.452, 20.976], [4.117, 6.402, 22.933], [2.368, 1.205, 20.992], [2.367, 7.698, 22.565], [3.927, 8.176, 14.278], [8.674, 2.559, 16.79], [9.368, 9.177, 21.183], [0.688, 3.383, 15.116], [5.87, 2.457, 22.574], [9.265, 8.028, 17.441], [5.761, 1.529, 18.915], [7.578, 5.286, 19.336], [2.419, 6.756, 18.843], [5.865, 6.456, 20.975], [3.969, 2.586, 19.325], [0.62, 5.04, 21.458], [2.368, 3.923, 21.177], [7.619, 8.845, 22.998], [0.619, 3.602, 22.992], [7.634, 0.072, 19.366], [9.368, 7.701, 22.566], [7.558, 2.587, 19.097], [7.558, 7.856, 19.196], [4.0, 0.093, 19.251], [0.334, 0.281, 11.026], [3.884, 9.723, 15.454], [9.43, 6.567, 18.831], [4.118, 10.292, 21.474], [0.58, 0.127, 19.294], [9.371, 6.453, 20.979], [0.914, 4.336, 17.147], [7.62, 10.293, 21.476], [5.87, 3.928, 21.179], [7.62, 1.16, 22.951], [2.369, 2.455, 22.574], [0.618, 10.292, 21.475], [9.372, 3.923, 21.175], [7.622, 5.039, 21.456], [0.622, 1.158, 22.951], [4.116, 8.843, 22.994], [9.297, 1.476, 18.72], [4.12, 1.157, 22.95], [9.34, 5.026, 17.469], [4.334, 5.244, 19.318], [10.299, 6.672, 13.559], [0.77, 5.313, 19.152], [5.87, 9.181, 21.187], [7.622, 3.602, 22.989], [5.869, 1.209, 20.992], [5.868, 7.699, 22.565], [1.281, 0.032, 13.551], [7.66, 9.324, 17.798], [9.308, 0.01, 17.355], [4.118, 5.039, 21.457], [2.367, 9.178, 21.183], [5.971, 8.134, 17.075], [9.369, 1.204, 20.993], [0.781, 6.094, 16.149], [7.617, 6.405, 22.929], [0.553, 8.908, 15.599], [2.191, 1.494, 18.813], [5.539, 3.228, 17.522], [0.63, 7.805, 19.109], [4.118, 3.6, 22.99], [7.574, 4.002, 17.642], [4.069, 9.42, 17.575], [5.931, 6.71, 18.929], [4.891, 6.746, 15.151], [1.459, 6.287, 12.445], [4.255, 7.854, 19.013], [8.065, 4.075, 14.109], [6.332, 5.679, 17.103], [4.716, 2.39, 13.396], [5.899, 0.122, 17.477], [9.258, 2.69, 14.891], [2.962, 2.229, 14.22], [2.426, 8.191, 17.397], [0.702, 7.325, 14.935], [2.218, 0.226, 17.217], [2.828, 5.287, 17.434], [3.83, 4.766, 11.792], [8.549, 6.027, 13.995], [2.587, 2.934, 17.313], [3.938, 3.92, 18.066], [2.305, 0.462, 15.145]]}, "structure_after_r2SCAN": {"cell_angstrom": [10.5, 10.5, 28.0], "elements": "O Si O Si O O Si Si O Si O Si O O O O Si O O O O Si Si O O O Si O O O O O Si O O O O Si O O O O Si O O Si Si Si O O O Si O O Si O O O O O O Si Si O O O O O Si Si Si Si O Hf O O Hf O O O Hf Hf O O O Hf O Hf O Hf O O Hf O O O O Hf O O O O O Hf Hf O O Hf Hf O O Hf Hf O Hf O O Hf O O O O O O O O Hf O Hf O Hf O O O O O O Hf O O O Hf Hf Hf O Mg O O O Mg O Mg O O Ge O O Mg Mg O Ge Mg", "tags": "001110000111110001010111100110010101011101101011111100110110000000000011112222222112121111212222121111112121222222222121111222211122121211112111111111111111111111", "positions_angstrom": [[10.264, 2.8, 5.279], [2.263, 7.018, 6.824], [5.354, 4.21, 13.052], [7.736, 0.837, 12.777], [4.12, 8.671, 9.714], [3.798, 2.827, 8.069], [10.419, 5.594, 7.319], [8.931, 3.667, 5.788], [3.517, 6.931, 5.821], [6.95, 4.131, 12.843], [6.16, 2.317, 9.422], [4.483, 2.373, 9.505], [7.296, 5.756, 12.39], [5.878, 10.162, 10.787], [2.628, 7.058, 8.404], [5.298, 7.05, 7.645], [6.586, 6.3, 8.237], [9.309, 1.062, 13.287], [7.691, 7.498, 8.302], [8.94, 6.424, 10.34], [1.378, 5.684, 6.641], [6.219, 6.957, 15.688], [6.305, 9.09, 11.897], [8.93, 2.522, 9.647], [4.96, 8.482, 12.506], [4.754, 1.205, 6.127], [3.985, 2.627, 6.464], [7.842, 1.017, 11.186], [0.754, 2.474, 12.461], [5.816, 10.239, 8.098], [1.142, 0.468, 5.91], [1.537, 8.467, 10.412], [9.658, 3.0, 8.35], [2.155, 7.425, 13.662], [2.437, 2.69, 5.916], [6.685, 1.883, 13.417], [10.167, 6.987, 8.096], [7.424, 6.409, 10.934], [4.07, 3.17, 10.811], [7.221, 9.816, 13.024], [7.506, 3.908, 5.002], [3.017, 6.463, 10.974], [4.927, 10.056, 9.509], [3.308, 9.922, 7.22], [7.403, 3.549, 11.402], [5.055, 7.336, 6.057], [0.519, 9.619, 9.829], [9.085, 7.526, 9.128], [6.417, 5.796, 9.791], [7.52, 7.261, 14.887], [9.536, 8.961, 9.667], [1.701, 3.237, 13.581], [1.452, 8.335, 6.316], [1.031, 9.946, 8.316], [2.876, 7.651, 9.883], [3.949, 0.829, 9.632], [5.306, 8.948, 5.834], [2.197, 4.603, 12.882], [7.135, 7.965, 11.137], [5.923, 6.235, 5.192], [10.247, 4.506, 8.502], [1.723, 9.815, 6.894], [6.281, 4.722, 5.763], [6.855, 5.044, 7.252], [4.933, 3.802, 5.835], [8.547, 2.899, 7.171], [9.44, 5.187, 6.098], [0.447, 2.175, 7.764], [0.943, 2.064, 6.195], [4.836, 10.209, 6.792], [0.369, 0.884, 12.468], [7.491, 2.339, 10.348], [0.453, 2.686, 18.212], [0.545, 9.261, 17.296], [0.635, 6.467, 22.592], [0.629, 8.909, 22.653], [9.384, 2.521, 22.23], [2.38, 6.516, 20.633], [4.13, 6.466, 22.59], [2.381, 1.269, 20.649], [2.38, 7.762, 22.222], [3.868, 8.219, 14.054], [8.7, 2.568, 16.556], [9.381, 9.241, 20.84], [0.678, 3.404, 14.902], [5.883, 2.521, 22.231], [9.272, 8.069, 17.117], [5.777, 1.593, 18.583], [7.582, 5.352, 18.994], [2.433, 6.81, 18.493], [5.878, 6.52, 20.632], [3.987, 2.655, 19.013], [0.634, 5.104, 21.115], [2.381, 3.987, 20.833], [7.632, 8.909, 22.655], [0.632, 3.666, 22.649], [7.648, 0.138, 19.016], [9.381, 7.765, 22.223], [7.555, 2.662, 18.798], [7.558, 7.929, 18.858], [4.023, 0.162, 18.929], [0.316, 0.307, 10.924], [3.931, 9.799, 15.169], [9.437, 6.618, 18.49], [4.131, 10.356, 21.131], [0.591, 0.185, 18.967], [9.384, 6.517, 20.636], [0.922, 4.371, 16.868], [7.633, 10.357, 21.133], [5.883, 3.992, 20.836], [7.633, 1.224, 22.608], [2.382, 2.519, 22.231], [0.631, 10.356, 21.132], [9.385, 3.987, 20.831], [7.635, 5.103, 21.112], [0.635, 1.222, 22.608], [4.13, 8.907, 22.651], [9.296, 1.533, 18.389], [4.133, 1.221, 22.606], [9.339, 5.057, 17.152], [4.353, 5.301, 18.969], [10.265, 6.698, 13.33], [0.774, 5.371, 18.832], [5.883, 9.245, 20.843], [7.635, 3.666, 22.646], [5.882, 1.273, 20.649], [5.881, 7.763, 22.222], [1.368, 0.077, 13.367], [7.67, 9.38, 17.452], [9.327, 0.052, 17.027], [4.131, 5.103, 21.114], [2.38, 9.242, 20.84], [5.929, 8.192, 16.784], [9.382, 1.268, 20.65], [0.756, 6.165, 15.912], [7.63, 6.469, 22.586], [0.51, 8.972, 15.296], [2.204, 1.554, 18.503], [5.546, 3.278, 17.178], [0.651, 7.854, 18.767], [4.131, 3.664, 22.647], [7.57, 4.051, 17.324], [4.089, 9.474, 17.28], [5.938, 6.778, 18.604], [4.834, 6.782, 14.897], [1.408, 6.294, 12.226], [4.249, 7.916, 18.711], [8.046, 4.125, 14.065], [6.351, 5.743, 16.779], [4.761, 2.384, 13.259], [5.911, 0.187, 17.147], [9.273, 2.681, 14.695], [2.977, 2.294, 14.012], [2.454, 8.229, 17.036], [0.68, 7.379, 14.684], [2.232, 0.265, 16.927], [2.832, 5.319, 17.102], [3.858, 4.807, 11.756], [8.578, 6.062, 13.914], [2.604, 2.961, 16.994], [3.951, 3.965, 17.733], [2.377, 0.566, 14.928]]}, "run_times": ["melt and quench of 2 cells with the learned potential PET-MAD, 64 runs (162 atoms): 1,965 to 5,062 s each on 4 vCPUs (AMD EPYC, Intel Xeon).", "r²SCAN relaxation, 128 runs (162 atoms): 95 to 1,274 s each on 16 vCPUs (AMD EPYC, Intel Xeon).", "HSE06 single point, 3 runs (162 atoms): 422 to 584 s each on 16 vCPUs (AMD EPYC)."]}